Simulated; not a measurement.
{"material": "amorphous Ge₂₇Ga₁₄Si₁₃Te₄₆", "family": "infrared chalcogenide glasses", "design": {"base": "Te", "second": "Si", "second_percent": 13, "third": "Ge", "third_percent": 27, "fourth": "Ga", "fourth_percent": 14}, "nominal_atomic_percent": {"Ga": 14.0, "Ge": 27.0, "Si": 13.0, "Te": 46.0}, "method": "One cell of this glass, which learned potentials quenched from the melt and DFT then relaxed. One cell's values scatter about the glass's. The melts were cooled under a load, which was chosen to bring six trial glasses near their measured densities. So fast a quench leaves more disorder than a real glass has, and the composition may really crystallise or unmix. VASP then calculated the cells in r²SCAN+rVV10 at one k-point, without spin. A cell counts as relaxed if no force is over 0.15 eV/Å. A learned potential proposes how the ions follow a strain or a field, and directions in which it slides are pinned. That can leave one cell's modulus a fifth too high. The moduli are Voigt's averages, an upper bound. Neighbours are counted within 0.4 Å of the sum of their covalent radii but not across four-membered rings, and their means are over the atoms. The mean bond length averages each kind of bond's median. The formation energy is from the elements' crystals and molecules, whose runs had their own cutoff and k-meshes, with no correction. The electrons' responses are plain r²SCAN's. The spectrum is of independent electrons on a finer mesh, with the empty bands raised by HSE06's shift. Tauc's line is fitted where α is 100,000 to 400,000 per cm. The index is at 1550 nm, from that spectrum alone. The index leaves out the defects' absorption, below the Tauc gap or under 0.25 eV in r²SCAN. A nearly gapless cell's index can be a fifth from the others'.", "check_against_measurements": {"summary": "Against measurements on chalcogenide films and glasses, this method's mean error, and its root-mean-square error in a change, were: density 3% low and 4% (32 cases, and 1 with no value); Young's modulus 14% low and 20% (32 cases); index 7% high and 11% (18 cases); dielectric constant κ 4% high and 24% (8 cases, and 2 with no value); Tauc gap 22% low and 29% (27 cases). Over amorphous materials of all sorts, they were 1% high and 2% for 50 bond lengths, and 1% high and 13% for 53 coordination numbers. Between like materials the Tauc gap did no better than predicting no change. There were too few cases to judge dielectric constant κ. No formation energy or thermal conductivity was compared.", "properties": {"density": {"bar": "met", "least_change_taken_as_resolved": "10%"}, "Young's modulus": {"bar": "missed, with an error in a change of 20%, against a bar of 13% and 44% for predicting no change", "least_change_taken_as_resolved": "22%"}, "refractive index": {"bar": "missed, with an error in a change of 11%, against a bar of 3.5% and 22% for predicting no change", "least_change_taken_as_resolved": "13%"}, "mean bond length": {"bar": "missed, with an error in a change of 2.7% among films, against a bar of 2% and 22% for predicting no change", "least_change_taken_as_resolved": "4%"}, "mean coordination number": {"bar": "missed, with an error in a change of 13% (15% among films), against a bar of 10% and 69% for predicting no change", "least_change_taken_as_resolved": "17%"}}, "failed": {"Tauc gap, between like materials": "an error in a change of 29%, against a bar of 9% and 24% for predicting no change"}}, "atoms_in_the_cell": {"Ga": 14, "Ge": 27, "Si": 13, "Te": 46}, "density_g_per_cm3": 5.11, "youngs_modulus_gpa": 34.204, "mean_coordination": 3.2, "mean_bond_length_angstrom": 2.591, "formation_energy_ev_per_atom": -0.015, "refractive_index": 4.213, "tauc_gap_ev": 0.427, "bulk_modulus_gpa": 23.385, "shear_modulus_gpa": 13.614, "hse06_gap_between_levels_at_gamma_ev": 0.361, "failures": ["It gave no response to a field. Its gap in r²SCAN is under 0.25 eV, which is too narrow for a finite field."], "structure_from_the_learned_potential": {"cubic_cell_side_angstrom": 14.404, "positions_angstrom": {"Ga": [[5.35, 7.354, 3.77], [6.207, 0.366, 4.167], [8.08, 8.202, 13.627], [8.771, 8.778, 3.972], [3.463, 6.855, 8.67], [11.576, 1.79, 13.571], [12.274, 5.289, 0.616], [2.495, 8.429, 5.447], [13.609, 14.289, 2.167], [0.338, 8.328, 2.053], [5.86, 12.315, 9.901], [6.032, 5.298, 11.086], [9.36, 6.178, 6.795], [9.223, 14.345, 1.449]], "Ge": [[5.733, 0.689, 0.223], [7.082, 7.012, 7.018], [11.199, 11.002, 11.702], [11.234, 3.566, 9.449], [0.198, 4.626, 0.547], [7.936, 11.034, 13.326], [3.62, 14.364, 7.447], [10.775, 9.515, 9.75], [8.057, 12.243, 1.25], [8.4, 7.596, 1.786], [13.674, 3.536, 9.421], [2.749, 2.021, 2.367], [1.826, 3.196, 6.281], [5.754, 3.281, 7.223], [12.612, 6.346, 4.426], [5.525, 4.822, 0.63], [9.41, 12.952, 5.491], [12.548, 1.483, 5.655], [11.692, 13.876, 9.468], [3.8, 4.819, 11.873], [7.042, 10.717, 8.418], [5.006, 5.661, 7.193], [4.234, 2.646, 0.524], [11.894, 13.454, 5.603], [3.991, 8.445, 2.065], [10.451, 5.925, 9.002], [12.98, 2.048, 3.195]], "Si": [[1.194, 6.756, 0.427], [13.155, 6.482, 11.644], [13.645, 9.964, 13.525], [5.224, 14.118, 12.46], [0.361, 1.276, 6.571], [10.897, 2.527, 7.19], [0.298, 4.785, 11.165], [3.04, 2.794, 12.874], [0.088, 7.839, 13.005], [6.778, 8.555, 5.27], [0.788, 3.376, 13.019], [2.208, 5.989, 10.543], [7.11, 8.388, 8.958]], "Te": [[1.721, 13.725, 5.727], [8.857, 0.768, 3.937], [11.587, 13.789, 0.405], [13.728, 11.59, 11.582], [5.818, 10.714, 6.071], [10.058, 2.14, 11.389], [11.146, 9.663, 13.916], [9.01, 7.682, 10.594], [9.559, 10.899, 7.796], [9.303, 12.757, 11.629], [9.631, 0.455, 7.927], [2.922, 0.493, 11.766], [1.933, 8.396, 11.433], [10.829, 8.043, 5.607], [11.078, 3.163, 1.596], [8.047, 1.775, 0.021], [1.786, 14.193, 1.508], [7.353, 3.982, 9.331], [3.263, 10.323, 3.776], [5.287, 7.85, 10.587], [3.334, 12.494, 9.219], [14.375, 8.459, 4.61], [5.334, 11.548, 12.533], [11.086, 5.593, 12.721], [12.058, 7.492, 1.965], [4.515, 2.379, 4.279], [7.0, 5.456, 2.754], [3.725, 6.606, 14.01], [13.476, 12.355, 3.876], [7.452, 5.331, 13.308], [13.982, 1.244, 12.8], [0.692, 10.703, 0.977], [6.362, 9.346, 1.304], [9.496, 3.897, 5.595], [3.402, 2.502, 8.417], [9.602, 11.155, 3.125], [12.877, 12.185, 7.686], [0.705, 3.729, 3.014], [14.344, 4.851, 7.285], [5.594, 13.117, 2.064], [6.133, 14.157, 6.728], [12.676, 7.554, 9.301], [3.466, 5.982, 5.038], [14.146, 0.953, 9.07], [2.301, 9.029, 7.902], [6.768, 0.305, 10.587]]}}, "structure_relaxed_by_dft": {"cubic_cell_side_angstrom": 14.391, "positions_angstrom": {"Ga": [[5.23, 7.436, 3.615], [6.066, 0.317, 4.155], [8.187, 8.077, 13.697], [8.837, 8.725, 4.011], [3.545, 6.873, 8.686], [11.456, 1.841, 13.628], [12.307, 5.304, 0.613], [2.513, 8.456, 5.492], [13.479, 14.273, 2.203], [0.441, 8.381, 2.08], [5.81, 12.259, 9.863], [6.056, 5.255, 11.1], [9.378, 6.155, 6.792], [9.096, 14.178, 1.502]], "Ge": [[5.655, 0.617, 0.204], [7.084, 6.957, 6.942], [11.238, 10.978, 11.598], [11.22, 3.561, 9.502], [0.239, 4.643, 0.554], [8.014, 10.957, 13.267], [3.553, 14.387, 7.524], [10.864, 9.534, 9.615], [7.974, 12.011, 1.295], [8.437, 7.529, 1.848], [13.669, 3.567, 9.409], [2.67, 2.023, 2.403], [1.845, 3.275, 6.292], [5.777, 3.275, 7.156], [12.683, 6.348, 4.334], [5.537, 4.692, 0.662], [9.454, 13.045, 5.618], [12.575, 1.51, 5.712], [11.619, 13.968, 9.566], [3.821, 4.76, 11.863], [7.042, 10.675, 8.371], [4.995, 5.64, 7.147], [4.157, 2.572, 0.532], [11.935, 13.47, 5.64], [3.832, 8.604, 1.93], [10.517, 5.927, 8.961], [12.914, 2.075, 3.243]], "Si": [[1.283, 6.761, 0.457], [13.221, 6.545, 11.675], [13.677, 9.994, 13.567], [5.192, 14.073, 12.389], [0.403, 1.337, 6.594], [10.905, 2.545, 7.208], [0.333, 4.83, 11.151], [3.007, 2.734, 12.835], [0.164, 7.878, 13.049], [6.749, 8.468, 5.163], [0.77, 3.394, 12.997], [2.255, 6.009, 10.549], [7.14, 8.334, 8.891]], "Te": [[1.708, 13.738, 5.742], [8.74, 0.749, 3.941], [11.491, 13.781, 0.403], [13.795, 11.547, 11.576], [5.923, 10.706, 5.935], [9.881, 2.319, 11.487], [11.142, 9.7, 13.852], [9.093, 7.696, 10.479], [9.536, 10.777, 7.61], [9.249, 12.611, 11.362], [9.571, 0.463, 7.915], [2.841, 0.405, 11.774], [2.059, 8.419, 11.54], [10.89, 8.002, 5.589], [11.027, 3.233, 1.664], [7.986, 1.688, 0.08], [1.675, 14.193, 1.539], [7.384, 4.014, 9.285], [3.354, 10.41, 3.88], [5.368, 7.846, 10.595], [3.272, 12.386, 9.152], [0.004, 8.52, 4.629], [5.374, 11.497, 12.498], [11.147, 5.625, 12.69], [12.131, 7.568, 1.918], [4.44, 2.402, 4.322], [6.924, 5.426, 2.791], [3.798, 6.52, 14.018], [13.381, 12.257, 3.858], [7.47, 5.272, 13.335], [13.853, 1.311, 12.803], [0.789, 10.77, 1.002], [6.355, 9.281, 1.23], [9.589, 3.901, 5.541], [3.441, 2.632, 8.447], [9.595, 11.083, 3.145], [12.825, 12.229, 7.809], [0.644, 3.761, 3.048], [14.273, 4.885, 7.252], [5.439, 13.088, 2.06], [6.015, 14.087, 6.721], [12.769, 7.543, 9.284], [3.425, 6.009, 5.002], [14.154, 0.976, 9.076], [2.317, 9.024, 7.949], [6.644, 0.331, 10.435]]}}, "run_times": ["melt and quench on a learned NEP in LAMMPS, and an anneal on PET-MAD-S 1.6, 6 runs (100 atoms): 1,150 to 1,248 s each on 4 vCPUs (AMD EPYC).", "r²SCAN+rVV10 relaxation in VASP, 6 runs (100 atoms): 273 to 587 s each on 16 vCPUs (AMD EPYC, Intel Xeon).", "r²SCAN response to a field in VASP, 2 runs (100 atoms): 1,452 to 2,458 s each on 16 vCPUs (AMD EPYC, Intel Xeon).", "r²SCAN+rVV10 force constants in VASP, 2 runs (100 atoms): 619 to 756 s each on 16 vCPUs (AMD EPYC).", "r²SCAN+rVV10 elastic constants in VASP, 6 runs (100 atoms): 592 to 1,948 s each on 16 vCPUs (AMD EPYC, Intel Xeon).", "HSE06 levels in VASP, 4 runs (100 atoms): 164 to 214 s each on 16 vCPUs (AMD EPYC, Intel Xeon).", "r²SCAN optical spectrum in VASP, 4 runs (100 atoms): 373 to 1,082 s each on 16 vCPUs (AMD EPYC, Intel Xeon).", "r²SCAN response to a field in VASP, with no result, 2 runs: 61 to 99 s each on 16 vCPUs (AMD EPYC, Intel Xeon)."]}